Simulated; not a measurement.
{"formula": "Tl2HgUI6", "space_group": "P1", "property": "Bader charges", "method": {"name": "r²SCAN+U (U = 1 eV on uranium), with Bader's analysis of the density", "program": "our DFT code", "known_error": "In our tests on over 100 crystals, our DFT code's and VASP's mean charges of an element differed by 0.01 e in the median, and by about 0.3 e at most, in perchlorates, where our DFT code's match a calculation with all the electrons."}, "notes": ["A Bader charge is not an oxidation state: in a salt it's usually smaller, and in an alloy it also counts how the atoms share the space.", "Our own script averages the atoms' charges, and gives any maximum of the density on a bond between two like atoms of a non-metal or metalloid to those atoms.", "The values leave out spin–orbit coupling.", "The remaining notes are on the crystal's structure and ground state.", "The ground state's moments on uranium are the spins alone, without the orbital moments that spin–orbit coupling brings. The real moments on uranium, and their order, may be quite different, or they may vanish.", "An order of f orbitals can distort a crystal far more here than it really does.", "In our tests on UO₂, CeO₂ and CeF₃, the gap in r²SCAN+U was about 1 to 3 eV too narrow (against the measured gaps in Chen and Kaltsoyannis, J. Phys. Chem. C 126, 11426, 2022; Lukens et al., Chemical Science, 2023; and Itoh et al., Journal of Luminescence, 2009).", "r²SCAN+U can choose the wrong magnetic order, or give one to a crystal that really has none."], "caution": "The crystal's structure or ground state is in some doubt; see the notes after the results.", "values": {"mean_charges_e": {"Tl": 0.63, "Hg": 0.01, "U": 2.03, "I": -0.55}, "mean_basin_volumes_Å3": {"Tl": 33.3, "Hg": 43.3, "U": 21.9, "I": 52.1}}, "structure": {"cell": {"a": 8.037, "b": 8.235, "c": 8.804, "alpha": 70.86, "beta": 79.11, "gamma": 65.58}, "sites": [["Tl", "1a", 0, 0, 0], ["Tl", "1a", 0.3318, 0.577, 0.4301], ["Hg", "1a", 0.9293, 0.9186, 0.4333], ["U", "1a", 0.3499, 0.372, 0.9543], ["I", "1a", 0.0544, 0.5279, 0.1941], ["I", "1a", 0.0648, 0.4012, 0.7562], ["I", "1a", 0.3184, 0.762, 0.7474], ["I", "1a", 0.3865, 0.9781, 0.148], ["I", "1a", 0.631, 0.359, 0.1443], ["I", "1a", 0.6468, 0.2109, 0.7161]], "relaxed_in": "r²SCAN+U (U = 1 eV on uranium)", "starting_structure": "a calculated one from the Alexandria database"}, "ground_state": {"method": "r²SCAN+U", "program": "our DFT code", "energy_above_hull_meV_per_atom": 75, "magnetic_order": "ferromagnetic", "kind_of_order_is_decided_in_this_method": false}, "notes_on_the_results": {"notes": ["The basins leave out 11% of the cell, where the density is under 0.001 electrons per bohr³.", "The remaining notes are on the crystal's structure and ground state.", "The crystal's relaxation moved far from the starting structure.", "The crystal's relaxation began in space group R3 with 10 atoms in the primitive cell, and didn't keep that symmetry.", "The magnetic order is undecided, since the lowest states are too close to rank with confidence. The spins lie 8.0 Å or more apart and hardly couple, so they would be paramagnetic at all but the lowest temperatures."]}, "run_times": {"this_property": ["Our DFT code, r²SCAN+U single point with Bader charges (10 atoms, 96 k-points, spin-polarised): 2.1 min on 16 vCPUs (Intel Xeon)."]}}